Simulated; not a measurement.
{"property": "how strain changes a hop's barrier", "host": "fcc Ir", "formula": "Ir", "defect": "an interstitial F", "symbol": "F_i", "method": "Plane-wave PAW DFT, in a supercell of 108 sites with 4×4×4 k-points, Methfessel–Paxton smearing of 0.2 eV and the defect's own symmetry, at 0 K and without vibrations, dispersion or spin–orbit coupling. The starts are the lowest form and the highest saddle of the lowest path for long-range travel that a search with elastic bands had found in r²SCAN, without strain and with an older build. PBEsol relaxed the atoms to 0.005 eV/Å without strain, and to 0.01 at each strain of the series. The saddle, to twice those forces, came from a minimum-mode search on 2×2×2 k-points that tested its curvature and order once but not its ends, and was mostly followed by relaxations across that mode and our own Newton steps along it. r²SCAN and RPBE each moved the atoms again, without strain. Each method has its own lattice and elastic constants, and its cutoff's middle is 510 eV in PBEsol, 570 eV in r²SCAN and 510 eV in RPBE. Each relaxed cell was searched for lower electronic states of that symmetry. A strained one starts from the unstrained structure and magnetic order, so another form may come lower under strain. Dipoles come from the stress less the perfect supercell's, averaged over the defect's own symmetry.", "known_error": "This kind missed its check against measurements. The main methods missed five measured migration volumes, all small and four of them in metals, by 93% of their mean size on average, and one in its sign. PBEsol came within 15% on average of ten activation volumes of diffusion in Cu, Ag, Au and Al, but those are mostly the vacancy's formation. Five interstitials' anisotropies at rest in bcc metals came within 4% on average, though four were measured only as one range. No compound or saddle's anisotropy was checked. The k-mesh suits the barrier and the migration volume, in which its error mostly cancels, but is coarse for each state's own relaxation volume and dipole. ", "definitions": "Strain and stress are positive in tension. The conventional cell's a lies along x and its b in the plane of x and y, and tensors are listed as xx, yy, zz, yz, xz and xy. The elastic dipole is minus the formation energy's slope in the strain, with the atoms' chemical potentials fixed. The relaxation volume is that energy's slope in the pressure, where 1 Å³ is 6.24 meV/GPa. It's the crystal's change of volume at a fixed number of sites. An atom's listed neighbours are only its nearest, and may leave out bonds that are over about a tenth longer. The barrier is the saddle's energy over the lowest form's, which needn't lie beside it, and leaves out the defect's formation. The migration dipole is the saddle's less the mean over the lowest form's orientations, and a positive migration volume means that pressure raises the barrier. Under biaxial strain the crystal is a film on the named plane with a free face, and under uniaxial stress a bar along the named direction with free sides, both by linear elasticity. Slopes are for the printed orientation under each equivalent plane or direction. The series takes at each sign the one that lowers the energy most, as if the defect could turn, and does so for the form and the saddle separately, so it gives the easiest copy of this hop, which needn't be enough for long-range travel. The barrier's slopes hold only while a strain splits the lowest form's orientations by less than kT.", "notes": [], "host_crystal": {"space_group": "Fm-3m", "a_b_c_Å": {"PBEsol": [3.83, 3.83, 3.83], "r²SCAN": [3.845, 3.845, 3.845], "RPBE": [3.886, 3.886, 3.886]}, "volume_per_atom_Å3": {"PBEsol": 14.04, "r²SCAN": 14.21, "RPBE": 14.67}, "bulk_modulus_GPa": {"PBEsol": 387, "r²SCAN": 378, "RPBE": 332}, "elastic_constants_in_PBEsol_GPa": {"C11": 649, "C12": 257, "C44": 286}}, "lowest_form": {"structure_in_PBEsol": {"point_group_within_0.04_Å": "-43m", "in_words": "One F lies between the sites, with 4 Ir at 2.00 Å. The host's other largest moves are Ir by 0.34 Å, Ir by 0.34 Å, Ir by 0.34 Å and Ir by 0.34 Å.", "nearest_atoms_Å": ["F 0.00 0.00 0.00", "Ir -1.16 1.16 1.16", "Ir -1.16 -1.16 -1.16", "Ir 1.16 1.16 -1.16", "Ir 1.16 -1.16 1.16"]}, "Bader_charges_and_volumes_in_PBEsol": "F -0.63 e and 6.5 Å³", "elastic_dipole_eV": {"PBEsol": [33.4, 33.4, 33.4, 0.0, 0.0, 0.0], "r²SCAN": [33.4, 33.4, 33.4, 0.0, 0.0, 0.0], "RPBE": [31.4, 31.4, 31.4, 0.0, 0.0, 0.0]}, "relaxation_volume_Å3": {"PBEsol": 13.8, "r²SCAN": 14.2, "RPBE": 15.2}}, "saddle": {"structure_in_PBEsol": {"point_group_within_0.04_Å": "mm2", "in_words": "One F lies between the sites, with 2 Ir at 1.99 Å, 2 Ir at 2.20 Å and 2 Ir at 2.41 Å. The host's other largest moves are Ir by 0.37 Å and Ir by 0.37 Å.", "nearest_atoms_Å": ["F 0.00 0.00 0.00", "Ir 0.00 0.41 1.94", "Ir 0.00 -1.94 -0.41", "Ir -2.12 0.39 -0.39", "Ir 2.12 0.39 -0.39", "Ir 0.00 0.37 -2.38", "Ir 0.00 2.38 -0.37"]}, "Bader_charges_and_volumes_in_PBEsol": "F -0.67 e and 6.3 Å³", "elastic_dipole_eV": {"PBEsol": [30.5, 34.7, 34.7, 1.7, 0.0, 0.0], "r²SCAN": [30.7, 35.4, 35.4, 1.6, 0.0, 0.0], "RPBE": [29.3, 33.0, 33.0, 1.4, 0.0, 0.0]}, "relaxation_volume_Å3": {"PBEsol": 13.8, "r²SCAN": 14.3, "RPBE": 15.3}}, "hop": {"largest_moves_between_its_ends": "F by (-1.9, 0.0, 0.0) Å", "barrier_eV": {"PBEsol": 1.28, "r²SCAN": 1.56, "RPBE": 1.25}, "migration_dipole_eV": {"PBEsol": [-3.0, 1.3, 1.3, 1.7, 0.0, 0.0], "r²SCAN": [-2.8, 2.0, 2.0, 1.6, 0.0, 0.0], "RPBE": [-2.2, 1.6, 1.6, 1.4, 0.0, 0.0]}, "migration_volume_Å3": {"PBEsol": -0.1, "r²SCAN": 0.2, "RPBE": 0.2}, "slopes_of_the_barrier": {"meV_per_%_of_biaxial_strain": {"(1 1 1), (1 -1 -1)": {"PBEsol": 19, "r²SCAN": 10, "RPBE": 9}, "(1 1 -1), (1 -1 1)": {"PBEsol": -15, "r²SCAN": -22, "RPBE": -19}}, "meV_per_%_of_strain_under_uniaxial_stress": {"[1 0 0]": {"PBEsol": 37, "r²SCAN": 39, "RPBE": 30}, "[0 1 0], [0 0 1]": {"PBEsol": -17, "r²SCAN": -22, "RPBE": -17}}}, "classical_rates_with_an_assumed_prefactor_of_1e13_per_s": {"at_400_°C": {"log10_of_hops_per_s": {"PBEsol": 3.4, "r²SCAN": 1.3, "RPBE": 3.7}, "factor_at_1_GPa_of_pressure": {"PBEsol": 1.0, "r²SCAN": 0.98, "RPBE": 0.98}, "range_of_the_methods_in_decades": 2.3}}}, "agreement_of_the_methods": "Each of the defect's volumes and slopes has 3 methods. Of the 6 that aren't close to zero, they agree on every sign, and their range is a median 22% of the largest size. With PBEsol on 6×6×6 k-points, the migration volume is -0.1 Å³ against -0.1, which differs by 0% of the host's volume per atom. Its dipole's components change by up to 0.1 eV and its principal values by 0.1, of at most 3.0. The barrier there is 1.29 eV against 1.28, a change of 0.8%.", "series_in_PBEsol": {"hydrostatic_pressure": {"volume_change_%": [-1.5, 0.0, 1.5], "pressure_GPa": [6.04, 0.0, -5.58], "lowest_form": {"mean_distance_from_F_to_its_4_nearest_Ir_Å": [1.986, 2.0, 2.013]}, "saddle": {"mean_distance_from_F_to_its_4_nearest_Ir_Å": [2.077, 2.092, 2.106]}, "barrier_eV": [1.274, 1.278, 1.278]}, "biaxial_strain_on_(1 1 1)_unless_another_is_named": {"strain_%": [-2.0, -1.0, 0.0, 1.0, 2.0], "stress_GPa": [-19.63, -9.21, 0.0, 8.11, 15.22], "volume_change_per_unit_strain": 1.49, "lowest_form": {"mean_distance_from_F_to_its_4_nearest_Ir_Å": [1.978, 1.988, 2.0, 2.014, 2.029]}, "saddle": {"plane": ["(1 1 1)", "(1 1 1)", null, "(1 1 -1)", "(1 1 -1)"], "mean_distance_from_F_to_its_4_nearest_Ir_Å": [2.062, 2.076, 2.092, 2.105, 2.122]}, "barrier_eV": [1.138, 1.235, 1.278, 1.258, 1.223]}, "uniaxial_stress_along_[1 0 0]_unless_another_is_named": {"strain_%": [-1.0, 0.0, 1.0], "stress_GPa": [-5.1, 0.0, 4.96], "volume_change_per_unit_strain": 0.43, "lowest_form": {"mean_distance_from_F_to_its_4_nearest_Ir_Å": [1.996, 2.0, 2.004]}, "saddle": {"direction": ["[1 0 0]", null, "[0 1 0]"], "mean_distance_from_F_to_its_4_nearest_Ir_Å": [2.077, 2.092, 2.093]}, "barrier_eV": [1.242, 1.278, 1.251]}}, "run_times": ["PBEsol relaxation and search for lower states of the perfect supercell, in the DFT code, 2 runs (108 atoms): 86 to 90 s each on 32 vCPUs (AMD EPYC).", "PBEsol relaxation and search for lower states, in the DFT code, 2 runs (109 atoms): 229 to 367 s each on 32 vCPUs (AMD EPYC).", "PBEsol relaxations and searches for lower states under strain of the perfect supercell, in the DFT code, 5 runs (108 atoms): 189 to 532 s each on 32 vCPUs (AMD EPYC).", "PBEsol relaxations and searches for lower states under strain, in the DFT code, 3 runs (109 atoms): 464 to 1,316 s each on 32 vCPUs (AMD EPYC).", "PBEsol saddle search, in the DFT code (109 atoms): 417 s on 32 vCPUs (AMD EPYC).", "PBEsol saddle search and search for lower states, in the DFT code, 2 runs (109 atoms): 411 to 1,212 s each on 32 vCPUs (AMD EPYC, Intel Xeon).", "PBEsol saddle searches and searches for lower states under strain, in the DFT code, 3 runs (109 atoms): 779 to 2,375 s each on 32 vCPUs (AMD EPYC).", "r²SCAN relaxation and search for lower states of the perfect supercell, in the DFT code (108 atoms): 136 s on 32 vCPUs (AMD EPYC).", "r²SCAN relaxation and search for lower states, in the DFT code (109 atoms): 478 s on 32 vCPUs (AMD EPYC).", "r²SCAN saddle search and search for lower states, in the DFT code (109 atoms): 665 s on 32 vCPUs (AMD EPYC).", "RPBE relaxation and search for lower states of the perfect supercell, in the DFT code (108 atoms): 94 s on 32 vCPUs (AMD EPYC).", "RPBE relaxation and search for lower states, in the DFT code (109 atoms): 297 s on 32 vCPUs (AMD EPYC).", "RPBE saddle search and search for lower states, in the DFT code (109 atoms): 404 s on 32 vCPUs (AMD EPYC).", "PBEsol saddle search and search for lower states, in the DFT code, in which at least one calculation stopped for want of memory (109 atoms): 397 s on 32 vCPUs (AMD EPYC)."]}